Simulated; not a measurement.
{"formula": "Ag2Ga3", "space_group": "P-3m1", "property": "optical response and colour of a metal", "method": {"name": "r²SCAN", "program": "dft", "known_error": "In our tests on 21 metals, its reflectance near 633 nm missed the measured one by 4 percentage points in the median, but by 19 to 28 in copper, TiN and AuAl₂, and in an earlier test by 38 in VN."}, "notes": ["The spectrum is that of independent particles, without local fields or spin–orbit coupling. The free electrons' damping isn't calculated, but taken as 0.1 eV. The transitions between bands are smeared by 0.1 eV, and their lifetimes, which would smooth peaks and dips, are left out.", "A reflectance is a flat surface's at normal incidence, and the colour is that of its mirror reflection in daylight. They and ε are means over polarisations. The film is free-standing and has that mean ε, and the sunlight is AM1.5G. The sphere is far smaller than the wavelength, and a value for a range is a mean over photon energy.", "r²SCAN puts the filled d bands of Ag too high, so any transitions from them begin too low, in a true metal by some tenths of an eV.", "The lowest plasmon is taken as the first energy at which ε₁ rises through zero with an ε₂ under 2, or under 5 if that zero is sharp. The strongest peak of energy loss can lie far higher. Over 8 eV ε₁ often grazes zero, so the plasmon can be many eV wide, and another zero could have counted. Its energy hasn't been tested against measurement."], "values": {"unscreened_plasma_energy_of_free_electrons_eV": 7.99, "least_unscreened_plasma_energy_over_polarisations_eV": 7.78, "polarisation_of_plasmon_and_onset": "none, as they are those of the mean ε", "lowest_plasmon_eV": 12.86, "interband_onset_eV": null, "reflectance_percent": {"450 nm": 76, "550 nm": 78, "633 nm": 76, "650 nm": 76}, "permittivity_at_633_nm": {"ε1": -20, "ε2": 20}, "interband_ε2": {"0.5 eV": 86, "0.75 eV": 69, "1 eV": 36, "1.25 eV": 23, "1.5 eV": 20, "2 eV": 19, "3 eV": 8.1, "5 eV": 3.1}, "plasmonic_quality_−ε1/ε2_at_633_nm": 1.0, "colour_CIELAB": {"L*": 91, "a*": -2, "b*": 1, "C*": 2}, "sunlight_absorbed_by_an_opaque_piece_percent": 19, "daylight_through_a_10_nm_film_percent": 19, "width_of_hyperbolic_range_eV": 0.0, "absorption_of_a_small_sphere_in_water_um2_per_um3": {"400 to 700 nm": 11, "700 to 1350 nm": 2.2}, "mean_interband_ε2_from_800_to_2500_nm": 44}, "structure": {"cell": {"a": 4.391, "c": 5.608}, "sites": [["Ag", "2d", "1/3", "2/3", 0.1667], ["Ga", "1a", 0, 0, 0], ["Ga", "2d", "1/3", "2/3", 0.6384]], "relaxed_in": "r²SCAN", "starting_structure": "a guess, made by putting other elements into a known structure and scaling its cell"}, "ground_state": {"method": "r²SCAN", "program": "dft", "energy_above_hull_meV_per_atom": 130, "magnetic_order": "none"}, "notes_on_the_results": {"notes": ["The free electrons' plasma energy is 7.99 eV (7.8 across c and 8.4 along c). With the transitions between bands, the lowest plasmon lies at 12.86 eV, where the mean ε₁ rises through zero and ε₂, with the free electrons' part, is 0.77.", "The mean ε₂ of the transitions between bands is already over 1 at 0.3 eV, the lowest energy that is looked at, so no onset is given. A clear window, in which it stays under 1 just above the plasmon, is looked for only where the plasmon lies under 5 eV.", "At 633 nm, by axis, ε is −18 + 23i across c and −25 + 15i along c. Depending on the polarisation, it reflects 73% across c and 83% along c, a contrast of 10 points.", "The absorption of a small sphere of it in water has no strong, clear peak between 0.5 and 5 eV, but rises to 173 μm² per μm³ by 5 eV. The sphere's plasmon needs ε₁ near −3.5 and a small ε₂."]}, "run_times": {"this_property": ["r²SCAN single point with independent-particle optics (5 atoms, 800 k-points, 68 bands, k·p interpolation between the k-points): 54 s on 4 vCPUs (AMD EPYC)."]}}